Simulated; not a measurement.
{"formula": "C2H10CrN2O4", "space_group": "P2_12_12_1", "property": "band gap", "method": {"name": "HSE06, without phonons or spin–orbit coupling, but for the values that name the coupling", "program": "dft", "known_error": "In our tests on crystals of molecules or rare-gas atoms, HSE06's gap was 2 to 4.6 eV narrower than our G₀W₀'s and 3.8 narrower than one measured band gap, though 0.3 above one edge of absorption."}, "notes": ["HSE06's band edges were sought on its k-mesh, at points where the ground state's bands lie at or near their edges, and where its own levels pointed to a narrower gap. So a place that symmetry doesn't fix is usually taken from those bands, and is only rough.", "Coordinates of k are in the reciprocal axes of the conventional cell."], "values": {"band_gap_eV": 4.76, "gap_type": "direct", "valence_top_at": "near k = (0.2, 0, 0)", "conduction_bottom_at": "near k = (0.2, 0, 0)", "least_direct_gap_eV": 4.76, "band_gap_with_spin_orbit_eV": 4.76}, "structure": {"cell": {"a": 6.472, "b": 8.748, "c": 11.824}, "sites": [["N", "4a", 0.0334, 0.1495, 0.3088], ["N", "4a", 0.0505, 0.1145, 0.9106], ["H", "4a", 0.059, 0.661, 0.1197], ["H", "4a", 0.0361, 0.6187, 0.5152], ["H", "4a", 0.059, 0.6443, 0.2634], ["H", "4a", 0.0493, 0.6277, 0.6579], ["H", "4a", 0.0523, 0.9184, 0.3518], ["H", "4a", 0.0583, 0.8822, 0.8671], ["H", "4a", 0.1315, 0.2438, 0.2993], ["H", "4a", 0.1521, 0.2066, 0.9117], ["H", "4a", 0.2107, 0.9758, 0.2353], ["H", "4a", 0.2195, 0.9341, 0.9823], ["Cr", "4a", 0.1609, 0.5108, 0.8923], ["C", "4a", 0.1552, 0.0069, 0.3194], ["C", "4a", 0.1646, 0.9686, 0.8992], ["O", "4a", 0.0713, 0.9448, 0.6041], ["O", "4a", 0.1767, 0.639, 0.3937], ["O", "4a", 0.202, 0.6096, 0.775], ["O", "4a", 0.2092, 0.6179, 0.0016]], "relaxed_in": "r²SCAN+U+rVV10 (U = 1 eV on Cr)", "starting_structure": "a measured one from the Crystallography Open Database"}, "ground_state": {"method": "r²SCAN+U+rVV10", "program": "dft", "energy_above_hull_meV_per_atom": 198, "band_gap_eV": 3.55, "magnetic_order": "none"}, "notes_on_the_results": {"notes": ["The valence bands are as high at Γ, to within 0.01 eV.", "Spin–orbit coupling doesn't change the gap in r²SCAN on this structure, and so is taken not to change HSE06's.", "The remaining notes are on the crystal's structure and ground state.", "Its volume ends 5% smaller than in the measured structure from which it began. The calculation leaves out thermal and zero-point expansion."]}, "run_times": {"this_property": ["HSE06 single point with band energies (76 atoms, 12 k-points, bands at 8 k-points): 96 s on 32 vCPUs (Intel Xeon).", "r²SCAN single point, 2 runs (76 atoms): 16 s (18 k-points) and 30 s (72 k-points) on 16 vCPUs (Intel Xeon).", "r²SCAN single point with band energies, 2 runs (76 atoms, 18 k-points): 42 s (bands at 20 k-points) and 45 s (bands at 39 k-points) on 16 vCPUs (Intel Xeon).", "r²SCAN+SOC single point with band energies (76 atoms, 18 k-points, with a search for the band edges over many further k-points): 4.9 min on 16 vCPUs (Intel Xeon).", "Together these used 2.8 vCPU-hours.", "Of these, the runs added for a hybrid functional (methods run: HSE06) used 51 vCPU-minutes.", "Of these, the runs added for a study of the band edges with spin–orbit coupling (methods run: r²SCAN, r²SCAN+SOC) used 1.9 vCPU-hours.", "A calculation may also rest on runs that weren't added for it."]}}